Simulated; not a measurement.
{"formula": "Nb6InSb", "space_group": "Pm-3", "property": "surface energy and work function", "of": {"face": "(1 0 0)", "termination": "half a plane of Nb2Sb, with Nb at 1.30 Å beneath it as cut"}, "method": {"name": "r²SCAN on a slab", "program": "dft", "known_error": "In our r²SCAN tests on four faces of Fe and Ni, work functions were 0.25 to 1.0 eV too low, and Fe's mean surface energy matched measurement; other magnets' are untested."}, "notes": ["The slab was started in the crystal's magnetic order, and no other was tried at the face.", "The surface stress is rough: in our test on one face of a metal, it went from 0.8 to 1.9 N/m with the mesh and the thickness.", "The cut leaves half of one plane on each side, and a face that ends in a whole plane can have very different values.", "The cut breaks 32.1 Nb–Nb (2.61 to 3.24 Å), 21.4 Nb–Sb (2.95 Å) and 7.1 Nb–In (2.97 Å) bonds per nm², for the two new faces together.", "The slab is bare and stoichiometric. A learned potential (PET-OMat) chose its cut and starting positions, from which r²SCAN relaxed it. A reconstruction may have been missed, and no other thickness was tried.", "The values leave out spin–orbit coupling."], "caution": "The crystal's structure or ground state is in some doubt; see the notes after the results.", "values": {"surface_energy_J_per_m2": 2.12, "work_function_eV": 4.05, "tensile_surface_stress_averaged_over_directions_N_per_m": 1.5, "outer_atoms_move_out_from_slab_middle_A": {"Nb": -0.34, "Sb": -0.03}}, "structure": {"cell": {"a": 5.297}, "sites": [["Nb", "6f", 0.254, 0, 0.5], ["In", "1a", 0, 0, 0], ["Sb", "1b", 0.5, 0.5, 0.5]], "relaxed_in": "r²SCAN", "starting_structure": "a calculated one, made by putting other elements into a structure from the Materials Project or the Crystallography Open Database and relaxing it with the learned potential PET-OMat", "slab": {"atoms": 32, "thickness_A": 10.6, "surface_cell": {"a": 5.3, "b": 10.59, "gamma": 90.0}}}, "ground_state": {"method": "r²SCAN", "program": "dft", "energy_above_hull_meV_per_atom": 21, "magnetic_order": "ferromagnetic", "kind_of_order_is_decided_in_this_method": false}, "notes_on_the_results": {"notes": ["Another cut of this face gives 2.07 J/m², as the mean of its two sides.", "The remaining notes are on the crystal's structure and ground state.", "The magnetic order is undecided, since the lowest states are too close to rank with confidence. DFT often gives a metal weak moments that the real one lacks, so this one's may not be real."]}, "run_times": {"this_property": ["The learned potential PET-OMat, first guess at the structure, which DFT may not use (8 atoms): 13 s on 4 vCPUs (Intel Xeon).", "The learned potential PET-OMat, screening and relaxations of candidate slabs, 3 runs (at most 96 atoms): from 51 s (1 face) to 2.0 min (9 faces) on 16 vCPUs, summing to 4.0 min.", "r²SCAN relaxation in a fixed cell, 6 runs (spin-polarised, cell with vacuum): from 2.9 min (24 atoms, 35 k-points, 6 steps) to 25 min (40 atoms, 20 k-points, 7 steps) on 16 vCPUs, summing to 67 min.", "r²SCAN relaxation in a fixed cell (40 atoms, 20 k-points, spin-polarised, cell with vacuum, 8 steps): 17 s on one H100 GPU.", "r²SCAN relaxation in a fixed cell (16 atoms, 49 k-points, spin-polarised, cell with vacuum, 11 steps): 12 min on 4 vCPUs (Intel Xeon 6975P-C).", "r²SCAN single point, 9 runs: from 76 s (16 atoms, 864 k-points) to 10 min (48 atoms, 44 k-points, spin-polarised, cell with vacuum) on 16 vCPUs (Intel Xeon), summing to 30 min.", "r²SCAN single point, 9 runs: from 1.9 min (8 atoms, 1,584 k-points, spin-polarised) to 4.5 min (8 atoms, 1,440 k-points) on 4 vCPUs, summing to 29 min.", "r²SCAN single point, 2 runs (spin-polarised): 6 s (16 atoms, 858 k-points) and 10 s (32 atoms, 66 k-points, cell with vacuum) on one H100 GPU.", "Together these used 30 vCPU-hours and 32 s of an H100.", "These runs were for 6 cuts of its faces together."]}}